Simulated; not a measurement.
{"formula": "La3YBi2", "space_group": "P-4m2", "property": "plasma frequency and Fermi velocity", "method": {"name": "r²SCAN+rVV10", "program": "The DFT code and BoltzTraP2 26.3.1", "known_error": "In our tests on 28 metals, its plasma frequencies missed the measured ones by 13% in the median and were mostly too high, most of all in the magnets Fe and FeSn, at 1.7 and 2.6 times the measured."}, "notes": ["BoltzTraP2 interpolated the bands from 108 irreducible k-points. The sums over the Fermi surface are at 300 K, without spin–orbit coupling. The plasma frequency is Drude's, unscreened. All electrons are taken to have one mean free path λ, which isn't calculated. Correlations that make electrons heavier are left out.", "These are the figures of the magnetic order that is given, and can change much with that order."], "caution": "The crystal's structure or ground state is in some doubt; see the notes after the results.", "values": {"plasma_frequency_eV": 2.33, "rms_fermi_velocity_1e5_m_per_s": 3.09, "resistivity_times_mean_free_path_1e-16_ohm_m2": 31.3, "lowest_plasma_frequency_eV": 1.56, "highest_plasma_frequency_eV": 2.63, "resistivity_times_mean_free_path_along_best_axis_1e-16_ohm_m2": 25.0, "resistivity_times_mean_free_path_along_worst_axis_1e-16_ohm_m2": 62.9, "spin_polarisation_of_current_percent": 7}, "structure": {"cell": {"a": 4.69, "c": 9.154}, "sites": [["La", "1a", 0, 0, 0], ["La", "2g", 0, 0.5, 0.357], ["Y", "1b", 0.5, 0.5, 0], ["Bi", "2g", 0, 0.5, 0.7293]], "relaxed_in": "r²SCAN+rVV10", "starting_structure": "a calculated one from the Alexandria database"}, "ground_state": {"method": "r²SCAN+rVV10", "program": "dft", "energy_above_hull_meV_per_atom": 44, "magnetic_order": "ferrimagnetic", "kind_of_order_is_decided_in_this_method": false}, "notes_on_the_results": {"notes": ["The plasma frequency is 2.63 eV in the ab plane and 1.56 along c, with a root mean square of 2.33.", "The resistivity times λ is 25.0 × 10⁻¹⁶ Ω m² in the ab plane and 62.9 along c, with a harmonic mean of 31.3.", "The mean plasma frequency is 1.70 eV for the majority spin and 1.59 eV for the minority spin, which add in squares. In these sums the two spins have 0.32 and 0.41 states per eV and atom, with root-mean-square velocities of 3.39 and 2.82 × 10⁵ m/s. With one relaxation time, the current's spin polarisation is 7%, in favour of the majority spin.", "The remaining notes are on the crystal's structure and ground state.", "The magnetic order is undecided, since the lowest states are too close to rank with confidence. DFT often gives a metal weak moments that the real one lacks, so this one's may not be real."]}, "run_times": {"this_property": ["r²SCAN+rVV10 single point with band energies, 3 runs (6 atoms, 432 k-points, spin-polarised): from 19 s (bands at 108 k-points) to 38 s (bands at 320 k-points) on 16 vCPUs (AMD EPYC), summing to 79 s.", "BoltzTraP2, band interpolation and Boltzmann transport, 2 runs (6 atoms): 5 s (11 bands, 108 irreducible k-points) and 6 s (10 bands, 50 irreducible k-points) on 4 vCPUs (AMD EPYC).", "Together these used 22 vCPU-minutes."]}}